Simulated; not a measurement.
{"formula": "C13H6F5NO2", "space_group": "P-1", "property": "spin–orbit splittings at the band edges", "method": {"name": "r²SCAN with spin–orbit coupling", "program": "dft", "known_error": "In our tests on 11 semiconductors with no atom heavier than tellurium, r²SCAN's split-off energies were typically 5% under the measured ones (in Carrier and Wei, arXiv:cond-mat/0403409), while its gaps are usually too narrow, and its spin splittings have had only one test against measurement (Sakano et al., arXiv:1205.3005)."}, "notes": ["The bands, and so the gap, were made self-consistent with spin–orbit coupling, with no atom moved.", "The crystal has an inversion, which with time reversal keeps every level twofold, so no band's spins are split.", "Coordinates of k are in the reciprocal axes of the conventional cell.", "The remaining notes are on the crystal's structure and ground state.", "In a crystal of molecules, the gap in r²SCAN+rVV10 was typically 35 to 45% narrower than by G₀W₀ in our tests."], "caution": "The crystal's structure or ground state is in some doubt; see the notes after the results.", "values": {"r²SCAN_gap_without_the_coupling_eV": 2.87, "r²SCAN_gap_with_the_coupling_eV": 2.87, "valence_top_at": "near k = (0.42, −0.5, 0.17)", "conduction_bottom_at": "zone-boundary point k = (−0.5, 0.5, 0.5)", "valence_spin_splitting_meV": 0, "valence_spin_splitting_coefficient_α_eV_Å": 0, "conduction_spin_splitting_meV": 0, "conduction_spin_splitting_coefficient_α_eV_Å": 0}, "structure": {"cell": {"a": 5.944, "b": 11.299, "c": 9.37, "alpha": 107.62, "beta": 100.13, "gamma": 110.5}, "sites": [["C", "2i", -0.0034, 0.2883, 0.2345], ["C", "2i", 0.0494, 0.832, 0.1748], ["C", "2i", 0.0791, 0.8804, 0.6541], ["C", "2i", 0.0917, 0.7604, 0.2663], ["C", "2i", 0.1111, 0.3415, 0.7259], ["C", "2i", 0.1725, 0.8206, 0.7434], ["C", "2i", 0.1956, 0.1977, 0.9038], ["C", "2i", 0.1775, 0.1627, 0.4125], ["C", "2i", 0.257, 0.3345, 0.3008], ["C", "2i", 0.3626, 0.3758, 0.8048], ["C", "2i", 0.3458, 0.2709, 0.3895], ["C", "2i", 0.4024, 0.3002, 0.8954], ["C", "2i", 0.4103, 0.5177, 0.1997], ["H", "2i", 0.0749, 0.6652, 0.8355], ["H", "2i", 0.2473, 0.6003, 0.0451], ["H", "2i", 0.2432, 0.1128, 0.481], ["H", "2i", 0.3746, 0.8589, 0.7965], ["H", "2i", 0.3772, 0.5375, 0.6654], ["H", "2i", 0.4521, 0.6941, 0.5594], ["O", "2i", 0.1952, 0.4993, 0.1276], ["O", "2i", 0.3684, 0.6765, 0.0234], ["N", "2i", 0.4422, 0.4418, 0.2818], ["F", "2i", 0.0546, 0.4062, 0.6353], ["F", "2i", 0.244, 0.9848, 0.6303], ["F", "2i", 0.2434, 0.928, 0.1639], ["F", "2i", 0.2361, 0.1269, 0.9884], ["F", "2i", 0.3274, 0.7904, 0.3458]], "relaxed_in": "r²SCAN+rVV10", "starting_structure": "a measured one from the Crystallography Open Database"}, "ground_state": {"method": "r²SCAN+rVV10", "program": "dft", "energy_above_hull_meV_per_atom": 308, "magnetic_order": "none"}, "notes_on_the_results": {"notes": ["Without the coupling, neither edge is a threefold level that lies clear of the other bands, so no split-off energy is given.", "The remaining notes are on the crystal's structure and ground state.", "The crystal's relaxation moved far from the starting structure.", "Its volume ends 8% smaller and its cell's c ends 15% shorter than in the measured structure from which it began. The calculation leaves out thermal and zero-point expansion."]}, "run_times": {"this_property": ["r²SCAN single point, 2 runs (54 atoms): 5 s (24 k-points) and 20 s (72 k-points) on 16 vCPUs.", "r²SCAN single point with band energies, 3 runs (54 atoms, 24 k-points): from 8 s (bands at 15 k-points) to 15 s (bands at 85 k-points) on 16 vCPUs (AMD EPYC), summing to 36 s.", "r²SCAN+SOC single point with band energies (54 atoms, 24 k-points, with a search for the band edges over many further k-points): 54 s on 16 vCPUs (Intel Xeon).", "Together these used 31 vCPU-minutes."]}}